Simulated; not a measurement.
{"formula": "Dy4CoCd", "space_group": "F-43m", "property": "optical response and colour of a metal", "method": {"name": "r²SCAN", "program": "our DFT code", "known_error": "In our tests on 21 metals, its reflectance near 633 nm missed the measured one by 4 percentage points in the median, but by 19 to 28 in copper, TiN and AuAl₂, and in an earlier test by 38 in VN."}, "notes": ["The spectrum is that of independent particles, without local fields or spin–orbit coupling. The free electrons' damping isn't calculated, but taken as 0.1 eV. The transitions between bands are smeared by 0.1 eV, and their lifetimes, which would smooth peaks and dips, are left out.", "A reflectance is a flat surface's at normal incidence, and the colour is that of its mirror reflection in daylight. They and ε are means over polarisations. The film is free-standing and has that mean ε, and the sunlight is AM1.5G. The sphere is far smaller than the wavelength, and a value for a range is a mean over photon energy. The dip is the lowest clear local minimum from 390 to 750 nm, and its place is only rough.", "The 4f electrons of Dy are held in the core, so every transition from or to them is missing.", "The lowest plasmon is taken as the first energy at which ε₁ rises through zero with an ε₂ under 2, or under 5 if that zero is sharp. The strongest peak of energy loss can lie far higher. Over 8 eV ε₁ often grazes zero, so the plasmon can be many eV wide, and another zero could have counted. Its energy hasn't been tested against measurement.", "The remaining notes are on the crystal's structure and ground state.", "Dy is calculated as trivalent, with its 4f electrons held in the core, so their moment and levels are left out. Its PAW file is pslibrary's, regenerated with an added f projector that was set by agreement with VASP."], "values": {"unscreened_plasma_energy_of_free_electrons_eV": 1.77, "lowest_plasmon_eV": 12.33, "interband_onset_eV": null, "reflectance_percent": {"450 nm": 60, "550 nm": 54, "633 nm": 52, "650 nm": 53}, "permittivity_at_633_nm": {"ε1": 0.32, "ε2": 18}, "dip_in_reflectance": {"wavelength_nm": 620, "reflectance_percent": 51}, "interband_ε2": {"0.5 eV": 77, "0.75 eV": 49, "1 eV": 41, "1.25 eV": 34, "1.5 eV": 25, "2 eV": 19, "3 eV": 12, "5 eV": 4.9}, "colour_CIELAB": {"L*": 79, "a*": -1, "b*": -5, "C*": 5}, "sunlight_absorbed_by_an_opaque_piece_percent": 41, "daylight_through_a_10_nm_film_percent": 21, "absorption_of_a_small_sphere_in_water_um2_per_um3": {"400 to 700 nm": 14, "700 to 1350 nm": 5.2}, "mean_interband_ε2_from_800_to_2500_nm": 42}, "structure": {"cell": {"a": 13.33}, "sites": [["Dy", "16e", 0.0964, 0.0964, 0.0964], ["Dy", "24f", 0.3109, 0, 0], ["Dy", "24g", 0.5615, 0.25, 0.25], ["Co", "16e", 0.8905, 0.8905, 0.8905], ["Cd", "16e", 0.3298, 0.3298, 0.3298]], "relaxed_in": "r²SCAN", "starting_structure": "a calculated one from the Materials Project"}, "ground_state": {"method": "r²SCAN", "program": "our DFT code", "energy_above_hull_meV_per_atom": 0, "magnetic_order_without_4f_moments": "none"}, "notes_on_the_results": {"notes": ["The mean ε₁ first rises through zero at 0.72 eV, but with an ε₂ of 51 that is too damped to count as a plasmon. The lowest zero that is sharp, or has little loss, is the plasmon at 12.33 eV.", "Up to 8 eV, the mean ε₂ of the transitions between bands has a local peak of 6.4 at 5.9 eV. It is already over 1 at 0.3 eV, the lowest energy that is looked at, so no onset is given. A clear window, in which it stays under 1 just above the plasmon, is looked for only where the plasmon lies under 5 eV.", "The absorption of a small sphere of it in water has no strong, clear peak between 0.5 and 5 eV, but rises to 104 μm² per μm³ by 5 eV. The sphere's plasmon needs ε₁ near −3.5 and a small ε₂."]}, "run_times": {"this_property": ["Our DFT code, r²SCAN single point with independent-particle optics (24 atoms, 5×5×5 k-mesh, 428 bands, k·p interpolation between the k-points): 5.2 min on 4 vCPUs (AMD EPYC)."]}}